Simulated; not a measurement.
{"formula": "CaLa2Cu", "space_group": "Cmcm", "property": "plasma frequency and Fermi velocity", "method": {"name": "r²SCAN", "program": "Our DFT code and BoltzTraP2 26.3.1", "known_error": "In our tests on 28 metals, its plasma frequencies missed the measured ones by 13% in the median and were mostly too high, most of all in the magnets Fe and FeSn, at 1.7 and 2.6 times the measured."}, "notes": ["BoltzTraP2 interpolated the bands from 1020 irreducible k-points. The sums over the Fermi surface are at 300 K, without spin–orbit coupling. The plasma frequency is Drude's, unscreened. All electrons are taken to have one mean free path λ, which isn't calculated. Correlations that make electrons heavier are left out."], "values": {"plasma_frequency_eV": 2.47, "rms_fermi_velocity_1e5_m_per_s": 2.88, "resistivity_times_mean_free_path_1e-16_ohm_m2": 24.5, "lowest_plasma_frequency_eV": 2.09, "highest_plasma_frequency_eV": 2.75, "resistivity_times_mean_free_path_along_best_axis_1e-16_ohm_m2": 20.9, "resistivity_times_mean_free_path_along_worst_axis_1e-16_ohm_m2": 32.6}, "structure": {"cell": {"a": 5.06, "b": 12.254, "c": 8.078}, "sites": [["Ca", "4c", 0, 0.0453, 0.25], ["La", "8f", 0, 0.3477, 0.0346], ["Cu", "4c", 0, 0.7938, 0.25]], "relaxed_in": "r²SCAN", "starting_structure": "a calculated one from the Alexandria database"}, "ground_state": {"method": "r²SCAN", "program": "our DFT code", "energy_above_hull_meV_per_atom": 63, "magnetic_order": "none"}, "repeats": [{"of": "a sum over the Fermi surface", "report": ["Fermi surface at 300 K, on the structure that our DFT code relaxed, by BoltzTraP2 on VASP's bands in r²SCAN without spin–orbit coupling.", "The plasma frequency is 2.75 eV along c, 2.52 along a and 2.09 along b, with a root mean square of 2.47. The root-mean-square velocity is 2.88 × 10⁵ m/s. On its own k-mesh and at 300 K, this sum has 0.88 states per eV and atom at the Fermi level.", "With one mean free path for all electrons, the resistivity times that path is 21.0 × 10⁻¹⁶ Ω m² along c, 22.9 along a and 32.4 along b, with a harmonic mean of 24.5.", "Each run chooses its own uniform k-mesh, which here has 6,534 points, so part of any difference from another run may be the mesh's."], "run_times": {"this_calculation": ["BoltzTraP2, band interpolation and Boltzmann transport, 4 runs (8 atoms, 8 bands): from 4 s (66 irreducible k-points) to 6 s (1,020 irreducible k-points) on 4 vCPUs (AMD EPYC), summing to 19 s."]}}], "notes_on_the_results": {"notes": ["The plasma frequency is 2.75 eV along c, 2.52 along a and 2.09 along b, with a root mean square of 2.47. On their own k-mesh, these sums have 0.88 states per eV and atom at the Fermi level.", "The resistivity times λ is 20.9 × 10⁻¹⁶ Ω m² along c, 22.8 along a and 32.6 along b, with a harmonic mean of 24.5."]}, "run_times": {"this_property": ["Our DFT code, r²SCAN single point with band energies (8 atoms, 192 k-points, bands at 66 k-points): 43 s on 4 vCPUs (Intel Xeon).", "Our DFT code, r²SCAN single point with band energies, 6 runs (8 atoms, 192 k-points): from 18 s (bands at 380 k-points) to 71 s (bands at 1,020 k-points) on 16 vCPUs (Intel Xeon), summing to 3.9 min.", "BoltzTraP2, band interpolation and Boltzmann transport, 4 runs (8 atoms, 8 bands): from 3 s (168 irreducible k-points) to 7 s (1,020 irreducible k-points) on 4 vCPUs (AMD EPYC), summing to 18 s.", "Together these used 66 vCPU-minutes."]}}